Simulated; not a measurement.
{"formula": "CaSn(OH)2Br2", "space_group": "P3m1", "property": "band gap", "method": {"name": "HSE06, without phonons or spin–orbit coupling, but for the values that name the coupling", "program": "our DFT code", "known_error": "In our tests on 31 oxides and halides of Zn, Cd, Ga, In, Ge, Sn or Sb, HSE06's gap was nearly always narrower than the measured one, by 0.55 eV on average."}, "notes": ["HSE06's band edges were sought on its k-mesh, at points where the ground state's bands lie at or near their edges, and where its own levels pointed to a narrower gap. So a place that symmetry doesn't fix is usually taken from those bands, and is only rough.", "The change that spin–orbit coupling makes to the gap is from HSE06 made self-consistent with it.", "Coordinates of k are in the reciprocal axes of the conventional cell."], "values": {"band_gap_eV": 3.22, "gap_type": "indirect", "valence_top_at": "H", "conduction_bottom_at": "A", "least_direct_gap_eV": 4.2, "least_direct_gap_at": "near k = (0.33, 0, 0.25)", "band_gap_with_spin_orbit_eV": 3.15, "least_direct_gap_with_spin_orbit_eV": 4.02}, "structure": {"cell": {"a": 4.006, "c": 10.525}, "sites": [["Ca", "1a", 0, 0, 0], ["Sn", "1b", "1/3", "2/3", 0.4999], ["O", "1c", "2/3", "1/3", 0.0544], ["O", "1c", "2/3", "1/3", 0.5682], ["H", "1c", "2/3", "1/3", 0.1464], ["H", "1c", "2/3", "1/3", 0.6605], ["Br", "1a", 0, 0, 0.2985], ["Br", "1b", "1/3", "2/3", 0.8128]], "relaxed_in": "r²SCAN", "starting_structure": "a calculated one from the Open Quantum Materials Database"}, "ground_state": {"method": "r²SCAN", "program": "our DFT code", "energy_above_hull_meV_per_atom": 68, "band_gap_eV": 2.69, "band_gap_with_spin_orbit_eV": 2.61, "magnetic_order": "none"}, "repeats": [{"of": "relaxation and ground state", "report": ["VASP relaxed CaSn(OH)₂Br₂ again in r²SCAN, from our DFT code's structure but with its own starting spins, with VASP's own PAW files and energies of the elements. Our DFT code's values are in brackets.", "It has space group P3m1, with a = 4.006 Å (4.006 Å), c = 10.519 Å (10.525 Å), and no atom shifted by more than 0.004 Å within the cell.", "Formation energy: −1.563 eV per atom (−1.558).", "Volume: 18.28 Å³ per atom (18.29).", "Gap in HSE06: 3.23 eV (3.22).", "Gap in r²SCAN: 2.70 eV (2.69).", "For the gap, VASP ran HSE06 on a coarse k-mesh. Its gap is corrected by the change in our DFT code's from that mesh to the ground state's, which is under 0.01 eV."], "run_times": {"this_calculation": ["The learned potential PET-OMat, finite-difference Hessian to precondition DFT's relaxation, 2 runs (8 atoms): 7 to 12 s each on 4 vCPUs (AMD EPYC)."]}}], "run_times": {"this_property": ["Our DFT code, HSE06 single point with band energies, 2 runs (8 atoms): 16 s (72 k-points, bands at 1 k-point) and 18 s (36 k-points, bands at 3 k-points) on 16 vCPUs (Intel Xeon).", "Our DFT code, HSE06+SOC single point with band energies (8 atoms, 36 k-points, bands at 3 k-points): 1.8 min on 16 vCPUs (Intel Xeon).", "Together these used 38 vCPU-minutes."]}}